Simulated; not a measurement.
{"formula": "BaRh2", "space_group": "P6_3/mmc", "property": "relaxed structure and formation energy", "method": {"name": "r²SCAN", "program": "dft", "known_error": "On alloys and other crystals with few anions or none in our tests, it missed measured formation enthalpies by 0.05 eV per atom and volumes by 1.5% on average. Its competing phases and elements may have used any of our builds. Put on one zero, their energies agreed within 0.13 meV per atom in nine of ten, but about one magnetic run in fifty ended in another state."}, "notes": ["A learned potential took the relaxation's first steps, and DFT finished it. No distortion of lower symmetry was looked for, except any that an order of spins or orbitals brings, so the crystal may be unstable against one.", "The hull is built from a list of measured and predicted phases of these elements, in the same method. Most of those were relaxed by a learned potential and then loosely by DFT, which in a few left the potential's cell as it was.", "In our tests the cohesive energies of 22 transition metals missed by 0.4 eV per atom on average, and a compound carries its elements' errors in proportion.", "The states at the Fermi level are averaged over about 0.1 eV.", "A label such as Rh1 counts that element's sites, in the structure's order.", "The formation energy is relative to bcc Ba and fcc Rh."], "caution": "Some of these results are doubtful; see the notes after them.", "values": {"formation_energy_eV_per_atom": -0.134, "energy_above_hull_meV_per_atom": 61, "cohesive_energy_eV_per_atom": 4.44, "band_gap_eV": 0.0, "states_at_fermi_level_per_eV_per_atom": 0.98, "unenhanced_sommerfeld_coefficient_mJ_per_K2_per_mol_of_atoms": 2.3, "density_g_per_cm3": 9.38, "volume_Å3_per_atom": 20.25, "magnetic_order": "none", "dimensions_of_bonding": 3, "is_polar": false, "nearest_neighbours_Å": {"Rh–Rh": 2.72, "Ba–Rh": 3.25}, "neighbours": {"Ba": "12 Rh (6 at 3.25, 3 at 3.27 and 3 at 3.29 Å) and 4 Ba (1 at 3.33 and 3 at 3.43 Å)", "Rh1": "6 Rh at 2.75 Å and 6 Ba at 3.27 Å [icosahedron]", "Rh2": "6 Rh (2 at 2.72, 2 at 2.75 and 2 at 2.86 Å) and 6 Ba (4 at 3.25 and 2 at 3.29 Å) [icosahedron]"}, "lowest_mixture_of_other_formulas": [{"formula": "Ba2Rh3", "space_group": "Cmce", "share_of_atoms": 0.833, "formation_energy_eV_per_atom": -0.202, "structure_is_from": "OQMD"}, {"formula": "Rh", "share_of_atoms": 0.167}], "energy_above_that_mixture_meV_per_atom": 34}, "measured": ["Measured on BaRh2 (C15, Fd-3m): band gap 0 eV (a metal, no gap)."], "structure": {"cell": {"a": 5.58, "c": 9.011}, "sites": [["Ba", "4f", "1/3", "2/3", 0.0653], ["Rh", "2a", 0, 0, 0], ["Rh", "6h", 0.8373, 0.6746, 0.25]], "relaxed_in": "r²SCAN", "before_relaxation": {"source": "a calculated one from the Alexandria database", "space_group": "P6_3/mmc", "cell": {"a": 5.631, "c": 9.183}, "sites": [["Ba", "4f", "1/3", "2/3", 0.0651], ["Rh", "2a", 0, 0, 0], ["Rh", "6h", 0.8368, 0.6736, 0.25]]}}, "notes_on_the_results": {"notes": ["The crystal lies 61 meV per atom above another structure of this formula, one from our own calculations in space group P4_332. That structure has a formation energy of −0.195 eV per atom and 25.1 Å³ per atom, and is listed with 12 atoms in its primitive cell. On its own mesh of k-points, that structure's gap is zero in r²SCAN.", "Another structure of this formula, one from the Materials Project in space group Fd-3m, lies 19 meV per atom below the crystal.", "No lower state came from starting with parallel or opposed spins."]}, "run_times": {"relaxation_and_ground_state": ["The learned potential PET-MAD, first guess at the structure, which DFT may not use (12 atoms): 11 s on 4 vCPUs (AMD EPYC).", "r²SCAN single point, 8 runs (12 atoms): from 9 s (240 k-points, light settings) to 27 s (245 k-points, spin-polarised, light settings) on 4 vCPUs (Intel Xeon), summing to 2.4 min.", "r²SCAN single point, 5 runs (spin-polarised, light settings): from 15 s to 46 s (both of those: 12 atoms, 245 k-points) on 16 vCPUs (Intel Xeon), summing to 2.4 min.", "r²SCAN relaxation, 2 runs (12 atoms, 5 steps): 7 s (245 k-points) and 25 s (486 k-points) on 16 vCPUs (Intel Xeon).", "r²SCAN single point with band energies (12 atoms, 245 k-points, bands at 95 k-points): 10 s on 16 vCPUs (Intel Xeon).", "Together these used 60 vCPU-minutes."]}}